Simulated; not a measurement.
{"formula": "Mg2Ga", "space_group": "P-62c", "property": "Seebeck coefficient against doping and temperature", "of": {"carriers": "holes"}, "method": {"name": "Boltzmann equation at a constant relaxation time, on HSE06's bands with spin–orbit coupling, as our own script fitted them to its levels and r²SCAN's", "program": "The DFT code and BoltzTraP2 26.3.1", "known_error": "In our tests on five undoped semimetals at 300 K, it had the wrong sign in two, and missed the measured coefficients by 8 to 79 μV/K, while it gave another, Fe₂VAl, a false gap of about 1 eV. In later tests with the DFT code on ScAs and WSi₂, whose bands overlap by over 1 eV, it had the right signs, and missed their small coefficients by up to 7 μV/K. Our only test on a doped crystal whose bands overlap by over 0.1 eV in r²SCAN was Cu₃SbSe₄, which is really a semiconductor, and there it missed measured coefficients by up to 370 μV/K."}, "notes": ["Each mass is that of one parabolic band with as many holes and the same conductivity or Seebeck coefficient. Those are of the holes alone, and count the undoped crystal's own among them.", "The values without an axis are for grains of all orientations side by side.", "While one sign of carrier conducts, the coefficient depends on how the relaxation time changes with energy, and not on its length. The second set of values has scattering in proportion to the density of states, which in doped crystals missed measurements by more, nearly always falling short, and sometimes had the wrong sign. Among undoped semimetals it had the measured sign in CoSi, NbP, NbAs, TaAs and ScAs, but on r²SCAN's bands not in Fe₂VAl.", "Doping only moves the Fermi level in the static crystal's bands, which is crude at 10²¹ per cm³. Phonon drag and polarons are left out, and whether the crystal can be so doped or so heated isn't calculated."], "caution": "Some of these results are doubtful; see the notes after them.", "structure": {"cell": {"a": 7.718, "c": 6.869}, "sites": [["Mg", "6g", 0.2777, 0, 0], ["Mg", "6h", 0.0219, 0.6269, 0.25], ["Ga", "2b", 0, 0, 0.25], ["Ga", "4f", "1/3", "2/3", 0.5347]], "relaxed_in": "r²SCAN", "starting_structure": "a measured one from the Crystallography Open Database"}, "values": {"seebeck_coefficient_microvolt_per_K": null}, "ground_state": {"method": "r²SCAN", "program": "dft", "energy_above_hull_meV_per_atom": 0, "magnetic_order": "none"}, "notes_on_the_results": {"notes": ["The fit to HSE06's levels misses by more than our check allows. The interpolation misses further points by about 35 meV, which is more than our check allows. So the figures are only a guide, and aren't counted as this crystal's values.", "The bands are r²SCAN's, corrected by a fit to HSE06's own levels at 60 k-points. Near the edges the fit misses a point that is left out of it by about 46 meV, on average.", "The bands have an overlap of 0.99 eV, against an overlap of 0.97 eV in r²SCAN with spin–orbit coupling. A narrow gap or an overlap can change much with the method, and these results with it.", "Within 0.3 eV of their top, the valence bands have maxima at A (one valley) and at a point near k = (0.28, 0.22, 0.08) (12 valleys, 0.15 eV lower). Here k is in the reciprocal axes of the conventional cell. Near the valence band's top the fit misses one of HSE06's own levels by 38 meV, so a valley there may be only the fit's, and the holes' masses and coefficients may be well off. Valleys with a barrier of under 15 meV between them count as one.", "BoltzTraP2 interpolated the bands from 588 k-points that symmetry leaves distinct, and misses further points in and around the overlap by about 35 meV.", "If the real crystal has a gap, even HSE06 may leave it too narrow or closed, since the structure was relaxed without one, which can move the bonds that set it.", "The undoped crystal's own electrons and holes change the coefficient by 10 μV/K or more up to 10²¹ per cm³ at 300 K, up to 10²¹ at 600 K and up to 10²¹ at 900 K, and the second set's often at heavier doping and lower temperature too. Those values, of which some even have their sign reversed, hang on the overlap, and on giving electrons and holes the same relaxation time.", "The undoped values hang on the overlap, and the coefficient above all on the assumption that electrons and holes have the same relaxation time.", "The highest power factor is sought among the dopings of 10¹⁷ to 10²¹ per cm³ that give the coefficient the carriers' own sign, and leave the Fermi level within 0.5 eV of the overlap. At 600 and 900 K it is still rising at one of those limits. At 300 K there is no such doping. At 600 and 900 K its coefficient is under 100 μV/K in size, so the carriers' own conduction of heat would leave a poor thermoelectric."]}, "run_times": {"this_property": ["r²SCAN+SOC single point with band energies, 14 runs (18 atoms, 162 k-points): from 30 s (bands at 6 k-points) to 87 s (bands at 61 k-points) on 16 vCPUs (AMD EPYC), summing to 15 min.", "Gaussian-process model of a hybrid's correction to the bands, 5 runs: 2 to 5 s each on 4 vCPUs (AMD EPYC), summing to 17 s.", "HSE06+SOC single point with band energies, 9 runs (18 atoms, 3×3×3 k-mesh, bands at 6 k-points, light settings): 3.1 to 3.8 min each on 32 vCPUs (AMD EPYC), summing to 32 min.", "BoltzTraP2, band interpolation and Boltzmann transport (18 atoms, 36 bands, 588 irreducible k-points): 28 s on 4 vCPUs (AMD EPYC).", "BoltzTraP2, band interpolation and search for valleys (18 atoms, 36 bands, 588 irreducible k-points): 18 s on 4 vCPUs (AMD EPYC).", "Together these used 21 vCPU-hours."]}}